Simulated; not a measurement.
{"title": "Diffusion of Ti through Al₃Sc, by Al vacancies", "series": ["Guests in Al₃Sc, on the Al site", "Ti in intermetallic compounds, on a host atom's site"], "method": "Plane-wave PAW DFT in our DFT code, in a neutral periodic cell of the ideal crystal, of fixed size, at 0 K, with no zero-point energy or spin–orbit coupling. The learned potential PET-OMat-S 1.0 proposed starting structures, and gives none of the values. r²SCAN relaxed them with quicker settings: a 2×2×2 k-mesh, a smearing of 0.2 eV, coarser grids, larger cores for a host's late metals, and plane waves that fade out around 390 eV. r²SCAN's energies are single points at those structures, on a 6×6×6 mesh (interpolated from a coarser one) with that cutoff at 390 eV and a search for lower electronic and magnetic states, and are extrapolated from a smearing of 0.1 eV to none. PBEsol, RPBE and optB86b-vdW gave single points on the coarse mesh, with spin only where r²SCAN has moments and with those structures stretched to each one's own lattice, and take r²SCAN's correction for the mesh.", "search": "The potential found 10 forms and tried 37 paths between them. r²SCAN then made 11 relaxations, screened the saddles that could matter by single points, and made 6 climbing-image elastic bands, from bent starts. No saddle's vibrations were calculated. The search allows one vacancy, within 5.3 Å of the guest, and at most one host atom on a wrong site, so it leaves out clusters of vacancies. This is diffusion through the perfect lattice, while in a real film grain boundaries are often much faster.", "definitions": "The migration barrier is the highest saddle of the lowest path found on which the guest can travel without end, over the defect's lowest form. The pair has to travel as a whole, so the vacancy must also get round the guest, or leave it and come back. A binding energy is positive where the two attract. The activation energies are the highest saddle over the lone guest on its site, with and without the cost of making the vacancy, and hold at low temperature while few guests are paired. But where a vacancy costs less than the binding energy, most guests on these sites are paired in equilibrium, so the one with equilibrium vacancies counts from the pair, and equals the migration barrier. Clusters aren't allowed for. A guest that prefers another sort of site has to pay that difference too. A removed host atom goes to a reservoir at either of two limits. Each is where the host meets that pure element (face-centred cubic Al; hexagonal close-packed Sc) or, if that comes first, where the other element's vacancies cost nothing. Each method has its own limits, which are named as in r²SCAN. These are outer bounds, which ignore antisites, the host's other compounds and any that the guest would form. A relaxation volume is by how much the defect would swell a free crystal, and directions are on the conventional cell's three axes.", "known_errors": "Against measurements, the main method's activation energies with equilibrium vacancies, taken at a pure element's chemical potential or midway between the two and not at these records' narrower limits, were 51% off on average (2.25 eV, and at worst 101% too high, for Mo in MoSi₂) for 10 cases in TiC, ZrC, NbC, NiAl, MoSi₂, TiSi₂, CoSi₂ and TiN, and 9 were too high. That misses our mark for the values. The other functionals erred alike. The cell's size and the search's limits explain a part. The rest, which wasn't tested, is probably that real samples are off stoichiometry, and diffuse by clusters of defects or along boundaries. So diffusion in a real film may be many decades faster. The barrier wasn't checked apart from the other terms. In tests, a final mesh 1.6 times as dense moved 9 barriers by 0.01 eV on average (0.4% of their size, and 0.03 eV at most), and 21 vacancies' formation energies by 0.03 eV on average (1.4% of their size, and 0.13 eV at most). Cells of twice the size moved 14 barriers by 0.09 eV on average (3.0% of their size, and 0.39 eV at most), and 12 vacancies' formation energies by 0.07 eV on average (2.3% of their size, and 0.29 eV at most). VASP in our DFT code's place moved 7 barriers by 0.01 eV on average (0.3% of their size, and 0.02 eV at most), and 4 vacancies' formation energies by 0.01 eV on average (0.3% of their size, and 0.02 eV at most). The search can miss a lower path or form. Of 53 routes that a test searched again, twice as hard and with other potentials, 4 ended with a saddle or a resting form over 0.1 eV lower, and 2 with one that much higher, by up to 23% of the barrier. Binding energies are less sure in proportion. The denser mesh moved 7 of them by 0.03 eV on average (9% of their size, and 0.06 eV at most), and the larger cells moved 10 by 0.04 eV (10%, and 0.14 eV at most).", "doubts": ["Some of these results are doubtful; see the notes after them."], "host": {"name": "Al₃Sc", "structure": "Cu₃Au type", "space_group": "Pm-3m (221)", "r²SCAN lattice constants, Å": [4.087, 4.087, 4.087], "r²SCAN bulk modulus, GPa": 94, "supercell": "108 sites, at least 12.26 Å from their images", "formation energy, eV per atom": {"r²SCAN": -0.49, "PBEsol": -0.47, "RPBE": -0.44, "optB86b-vdW": -0.48}, "r²SCAN mean Bader charges, e": {"Al": -0.42, "Sc": 1.25}, "r²SCAN chemical potentials, in eV from the pure elements'": {"Al-rich": {"Al": 0.0, "Sc": -1.96}, "Sc-rich": {"Al": -0.65, "Sc": 0.0}}}, "values": {"migration barrier, eV": {"r²SCAN": 1.23, "PBEsol": 1.18, "RPBE": 1.09, "optB86b-vdW": 1.12}, "vacancy's formation energy, eV": {"against pure Al": {"r²SCAN": 1.51, "PBEsol": 1.57, "RPBE": 1.35, "optB86b-vdW": 1.45}, "Al-rich": {"r²SCAN": 1.51, "PBEsol": 1.57, "RPBE": 1.35, "optB86b-vdW": 1.45}, "Sc-rich": {"r²SCAN": 0.86, "PBEsol": 0.94, "RPBE": 0.76, "optB86b-vdW": 0.81}}, "activation energy with equilibrium vacancies, eV": {"Al-rich": {"r²SCAN": 2.69, "PBEsol": 2.71, "RPBE": 2.39, "optB86b-vdW": 2.54}, "Sc-rich": {"r²SCAN": 2.03, "PBEsol": 2.08, "RPBE": 1.81, "optB86b-vdW": 1.9}}, "binding energy of the lowest pair, eV": {"r²SCAN": 0.06, "PBEsol": 0.04, "RPBE": 0.05, "optB86b-vdW": 0.03}, "activation energy at a fixed concentration of vacancies, eV": {"r²SCAN": 1.17, "PBEsol": 1.14, "RPBE": 1.05, "optB86b-vdW": 1.09}, "r²SCAN binding energy of a pair 5.01 Å apart, partly with the quicker settings, eV": -0.06, "the path's highest hop that moves the guest": {"in which": "the guest moves 2.68 Å", "its top over the lowest pair, eV": {"r²SCAN": 0.98, "PBEsol": 0.87, "RPBE": 0.9, "optB86b-vdW": 0.88}}, "directions": "That barrier is for travel in all three dimensions.", "agreement": "r²SCAN, PBEsol, RPBE and optB86b-vdW put the migration barrier from 1.09 to 1.23 eV, a spread of 11% of r²SCAN's value."}, "rates": {"about": "Each is log₁₀ of a rate in s⁻¹, as ν exp(−E/kT) with that functional's energy. ν is 4.9 THz, the frequency in a sine-shaped well of the limiting hop's r²SCAN height, length and mass. That leaves out the entropy and the number of equivalent hops, which can add two or more decades, and an error of 0.1 eV is 0.75 decades at 400 °C.", "one pair's passages over the highest saddle": {"100 °C": {"r²SCAN": -3.9, "PBEsol": -3.2, "RPBE": -2.1, "optB86b-vdW": -2.4}, "400 °C": {"r²SCAN": 3.5, "PBEsol": 3.9, "RPBE": 4.5, "optB86b-vdW": 4.3}, "800 °C": {"r²SCAN": 6.9, "PBEsol": 7.2, "RPBE": 7.6, "optB86b-vdW": 7.4}}}, "the lowest form, in r²SCAN": {"form": "The guest is on a site of Al, 0.02 Å from its centre. Empty site: Al (4.1 Å from the guest).", "guest's nearest atoms' distances, Å": {"Al": [2.84, 2.84, 2.85, 2.85, 2.85, 2.86, 2.87, 2.87], "Sc": [2.9, 2.9, 2.95, 2.95]}, "guest's Bader charge, e": 0.7, "guest's Bader volume, Å³": 13.8, "guest's moment, μB": 1.26, "relaxation volume, Å³": 5.1, "atoms around the guest (x y z from it, Å)": "Al 2.01 0.00 2.01; Al 2.01 0.00 -2.01; Al -0.02 2.01 2.03; Al -0.02 -2.01 2.03; Al -0.02 2.01 -2.03; Al -0.02 -2.01 -2.03; Al -2.03 0.00 2.02; Al -2.03 0.00 -2.02; Sc 2.04 2.06 0.00; Sc 2.04 -2.06 0.00; Sc -2.10 2.06 0.00; Sc -2.10 -2.07 0.00"}, "the highest saddle, in r²SCAN": {"on a hop in which": "an atom of Al moves 2.85 Å", "that atom's nearest atoms' distances, Å": {"Al": [2.53, 2.55, 2.95, 2.95], "Sc": [2.75, 2.76]}, "guest's nearest atoms' distances, Å": {"Al": [2.85, 2.85, 2.86, 2.86, 2.86, 2.86, 2.88, 2.88], "Sc": [2.89, 2.93, 2.93, 2.93]}, "guest's Bader charge, e": 0.69, "guest's Bader volume, Å³": 13.9, "guest's moment, μB": 1.3, "relaxation volume, Å³": 8.8, "atoms around the guest (x y z from it, Å)": "Al -2.00 -0.01 2.03; Al 0.01 2.00 2.03; Al -2.02 0.00 -2.02; Al 0.00 2.02 -2.02; Al -0.02 -2.00 -2.05; Al 2.00 0.02 -2.05; Al 0.06 -2.04 2.03; Al 2.04 -0.06 2.03; Sc 2.05 -2.05 -0.08; Sc -2.07 -2.07 0.01; Sc 2.07 2.07 0.01; Sc -2.07 2.07 0.00"}, "path": {"about": "Energies here are r²SCAN's with the quicker settings, over form A, which is the lowest with the final ones. These hops can be repeated without end, and each round advances the guest by 2.36 Å along [1 -1 1] on average.", "forms": {"A": {"energy, eV": 0.0, "form": "The guest is on a site of Al, 0.02 Å from its centre. Empty site: Al (4.1 Å from the guest)."}, "B": {"energy, eV": 0.37, "form": "The guest is on a site of Al, 0.11 Å from its centre. Empty site: Al (2.8 Å from the guest)."}, "C": {"energy, eV": 0.11, "form": "The guest is on a site of Al, 0.01 Å from its centre. Empty site: Al (5.0 Å from the guest)."}}, "hops": [{"from": "A", "to": "B", "in which": "an atom of Al moves 2.8 Å", "top, eV": 1.14}, {"from": "B", "to": "B", "in which": "the guest moves 2.68 Å", "top, eV": 1.06}, {"from": "B", "to": "A", "in which": "an atom of Al moves 2.8 Å", "top, eV": 1.14}, {"from": "A", "to": "C", "in which": "an atom of Al moves 2.85 Å", "top, eV": 1.11}, {"from": "C", "to": "C", "in which": "an atom of Al moves 2.85 Å", "top, eV": 1.21}, {"from": "C", "to": "A", "in which": "an atom of Al moves 2.85 Å", "top, eV": 1.11}]}, "notes_on_the_results": {"doubts": ["A host atom's hop limits the path, and atoms can take wrong sites well under its top. Cycles with two host atoms on wrong sites weren't tried, so the barrier is an upper bound."]}, "run_times": ["r²SCAN relaxation of the perfect supercell, in our DFT code (108 atoms): 33 s on 16 vCPUs (AMD EPYC).", "r²SCAN single points at the full cutoff, on the fine mesh with a search for lower electronic states, and on the coarse mesh, in our DFT code, 9 runs (107 to 108 atoms): 364 to 642 s each on 16 vCPUs (AMD EPYC, Intel Xeon).", "single points in PBEsol, RPBE, optB86b-vdW, in our DFT code, 4 runs (107 to 108 atoms): 71 to 4,485 s each on 8 vCPUs (AMD EPYC, Intel Xeon).", "relaxations of a reference crystal or molecule in each functional, in our DFT code, 8 runs (2 to 4 atoms): 5 to 13 s each on 8 vCPUs (AMD EPYC).", "a search for forms and paths with the learned potential PET-OMat-S 1.0, which only proposes structures (107 atoms): 221 s on 8 vCPUs (AMD EPYC).", "a stretch of the search for the lowest path, which is many r²SCAN relaxations and elastic bands, in our DFT code, 2 runs (107 atoms): 968 to 3,103 s each on 16 vCPUs (AMD EPYC, Intel Xeon).", "a search for single sites' forms with the learned potential PET-OMat-S 1.0, which only proposes structures, 2 runs (107 to 108 atoms): 33 to 114 s each on 4 vCPUs (Intel Xeon).", "r²SCAN relaxations of one site, in our DFT code, 2 runs (107 to 108 atoms): 89 to 192 s each on 8 vCPUs (AMD EPYC)."]}